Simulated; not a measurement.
{"film": "amorphous In–Ga–Zn oxide (In:Ga:Zn = 1:1:4)", "defect": "an oxygen vacancy", "method": "Plane-wave PAW DFT in VASP 6.6.1, with the potentials In_d, Ga_d_GW, Zn, O and H, at 450 eV, in a periodic amorphous cell of about 72 metal atoms, made self-consistent at the one k-point (¼, ¼, ¼). Each run begins with a rough one in PBEsol, which in a charged cell gives a BRMIX warning, as it starts from neutral atoms. Every run is a single point at a structure that r²SCAN relaxed in our DFT code, in a cell that a learned potential had quenched. A defect's structure is a minimum from a search about one site. It needn't be the lowest there, nor its charge the stable one. The cell has one defect for about 100 O, and a uniform background cancels any charge. Its O are matched to the perfect film's by the least movement, which also names any vacant site, and a distance from the defect is from the nearest of that site and its H. r²SCAN and LAK are meta-GGAs, and HSE06 is a screened hybrid. A shift is a core electron's binding energy, as XPS sees it, less its element's mean in the perfect cell. An initial-state shift has no hole, and is that of the depth of r²SCAN's 1s level, for the metals too. A shift with the hole comes from the cost in total energy of taking an electron from one atom's O 1s, In 3d, Ga 2p or Zn 2p shell and out of the cell, while the valence electrons relax, without spin, and the atoms and the other core electrons are held. That cost less the 1s level's depth is set against its mean over eight O, or two atoms of that metal, drawn at random from the perfect cell, and the difference is added to the initial-state shift. A defect's cell is aligned with the perfect one on the levels of the half of the atoms that lie furthest from the defect. The atoms described are any hydroxyl's O, the nearest metal to any H on metal and, where electrons are trapped, the nearby metal or pair of metals whose spheres gain most s electrons in r²SCAN. Beside an H, those must also match the metals that hold the electrons in our DFT code. If that leaves no O or no metal, the most changed one is added, which is that within 4 Å whose 1s level the defect moves most, up or down. In, Ga and Zn count as bonded to O within 2.65, 2.35 and 2.5 Å, and to H within 2.45, 2.2 and 2.25, and H to O within 1.3.", "film's_making": "The film is modelled by 6 cubic, periodic and stoichiometric cells of 156 atoms, with no surface and no hydrogen of their own. A learned potential cooled each from a melt, at 10 K/ps from 1,900 to 700 K, at no pressure. 2 more of this film's cells were dropped for beginning to crystallise. r²SCAN relaxed the cells to zero pressure, though a cube keeps a shear stress of about 1 GPa, and aged them: it put a vacancy (neutral, and +2) or a proton at each O, or a hydride beside each metal atom, relaxed, undid that and relaxed again, and kept any form that was over 0.04 eV lower with no O–O or metal–metal bond. A wider search can still find lower ones. A sputtered or ALD film isn't made so, and its structure may differ.", "known_errors": "An initial-state shift can have the wrong sign beside a defect: in our first 450 or so defects, r²SCAN's hole added 0.4 to 1.0 eV at a hydroxyl, and took 0.3 to 1.0 eV from a metal with trapped electrons, 0.2 ± 0.1 from a hydride's metal and 0.1 ± 0.2 from an O beside a vacancy. Beside a charged defect that was alone, with no free carriers, the shifts would be roughly 0.2 eV higher for each positive charge and lower for each negative one, which can be 100% of them, and that isn't added. The few drawn atoms leave the zero of the shifts with a hole unsure by about 0.04 eV, or 8% of a shift of 0.5 eV. In five defects' cells, a cutoff of 600 eV or four k-points moved r²SCAN's shifts by at most 0.01 eV, or 2% of their mean size. Between gases, such shifts were within about 5% of those of PySCF with all electrons, though each metal had only two or three gases. No larger cell was tried, and no second code has repeated a film.", "lab_check": "Against hydroxyls' measured O 1s shifts in eight crystalline hydroxides and oxyhydroxides, r²SCAN's were 14% (0.16 eV) off on average, mostly too small, which passes our bar of 25%. LAK's and HSE06's were 12% off. In amorphous InGaZnO₄, ZnGa₂O₄ and ZnAl₂O₄, seven separations of O 1s from a metal's line, less the same in that metal's own oxide, were 92% (0.23 eV) off in r²SCAN, which misses that bar, though the sources themselves scatter by 0.1 to 0.3 eV. The shifts of metal–metal bonds in GaSe and InSe had the right sign and were 33% too small, but are too few for a test. No shift at a vacancy or a hydride was checked.", "series": "XPS shifts: oxygen vacancies in amorphous In–Ga–Zn oxide (In:Ga:Zn = 1:1:4)", "cell": {"name": "cell 4, site 118", "atoms_with_no_defect": "In12 Ga12 Zn48 O84", "side_Å": 12.52, "film's_density_g/cm³": 5.7}, "charge": "0", "metals_about_the_vacant_site_in_the_perfect_film": "GaZn2", "atoms_within_4_Å_of_the_defect_or_described_below,_by_their_numbers_in_this_cell,_xyz_in_Å": "the vacant site: 0.00 0.00 0.00; Zn 59: 1.29 0.53 -0.65; Ga 18: 0.39 -1.48 0.56; Zn 34: -1.49 0.98 -0.34; O 148: -2.68 -0.55 -0.59; O 88: -0.85 -2.33 1.66; O 102: 1.96 -1.70 1.49; O 101: 1.34 2.39 -1.35; O 151: 0.48 -2.99 -0.59; O 154: 2.15 -0.63 -2.27; O 139: 3.17 0.69 -0.01; Zn 68: 1.13 -2.31 -2.25; O 106: -2.61 2.11 0.86; O 81: -1.93 2.31 -1.74; O 122: 1.83 2.37 2.01; In 4: -2.85 -2.08 0.89; Zn 28: -0.21 2.57 -2.57; Zn 47: 1.25 3.41 0.38; O 143: 0.01 0.91 -3.58; O 90: -0.70 -2.49 -3.04", "atoms": [{"line": "O 1s of atom 102", "is": "the most changed O within 4 Å", "neighbours_(and_how_many_O_each_metal_has)": "Ga at 1.84 Å (3 O), Zn at 1.96 Å (4 O), In at 2.07 Å (6 O)", "from_the_defect_Å": 3.0, "in_the_perfect_film": "Ga at 1.82 Å (4 O), Zn at 1.97 Å (4 O), In at 2.08 Å (6 O)", "moved_from_there_Å": 0.09, "initial-state_shift_in_r²SCAN_eV": -0.51, "of_which_the_change_from_the_perfect_film_eV": -0.14, "shift_with_the_hole_eV": {"r²SCAN": -0.54, "LAK": -0.55, "HSE06": -0.57}}, {"line": "Ga 2p of atom 18", "is": "a metal with a share of the trapped electrons", "neighbours": "O at 1.84, 1.86 and 1.90 Å; nearest metal Zn at 2.51 Å", "from_the_defect_Å": 1.63, "in_the_perfect_film": "O at 1.82, 1.82, 1.83 and 1.88 Å; nearest metal Ga at 2.97 Å", "moved_from_there_Å": 0.23, "s_electrons_gained_in_r²SCAN": 0.07, "initial-state_shift_in_r²SCAN_eV": -0.08, "of_which_the_change_from_the_perfect_film_eV": 0.45, "shift_with_the_hole_eV": {"r²SCAN": -0.62, "LAK": -0.66, "HSE06": -0.66}}, {"line": "Zn 2p of atom 59", "is": "a metal with a share of the trapped electrons", "neighbours": "O at 1.99, 1.99 and 2.17 Å; nearest metal Ga at 2.51 Å", "from_the_defect_Å": 1.54, "in_the_perfect_film": "O at 1.89, 1.94, 1.99 and 2.08 Å; nearest metal Zn at 2.89 Å", "moved_from_there_Å": 0.35, "s_electrons_gained_in_r²SCAN": 0.06, "initial-state_shift_in_r²SCAN_eV": 0.86, "of_which_the_change_from_the_perfect_film_eV": 1.16, "shift_with_the_hole_eV": {"r²SCAN": 0.17, "LAK": 0.16, "HSE06": 0.1}}], "other_atoms_within_4_Å": {"columns": "the atom (and its neighbours), its distance from the defect in Å, its initial-state shift in r²SCAN, and the change in that from the perfect film, in eV", "rows": ["Zn 34 (3 O, was 4 O) 1.82 0.43 0.85", "O 148 (In2Zn2) 2.80 0.21 0.10", "O 88 (InGa2) 2.98 -0.21 -0.10", "O 101 (Zn4) 3.06 0.09 0.08", "O 151 (InGaZn) 3.09 -0.48 -0.10", "O 154 (GaZn3) 3.19 0.23 -0.01", "O 139 (GaZn2) 3.25 -0.46 -0.12", "Zn 68 (4 O) 3.42 -0.17 -0.03", "O 106 (InZn3) 3.46 -0.26 0.03", "O 81 (Zn4) 3.48 -0.51 0.08", "O 122 (InGaZn) 3.60 -0.21 -0.02", "In 4 (6 O) 3.64 -0.07 -0.10", "Zn 28 (4 O) 3.65 -0.51 0.01", "Zn 47 (4 O) 3.66 -0.39 0.01", "O 143 (GaZn2) 3.70 -0.36 0.01", "O 90 (In2GaZn) 3.99 0.49 -0.06"]}, "initial-state_shifts_in_r²SCAN_of_the_cell's_83_O": {"mean_change_from_the_perfect_film_of_the_12_within_4_Å_eV": -0.02, "greatest_eV": {"here": 1.37, "at_the_same_sites_in_the_perfect_film": 1.42}, "number_over_+0.8_eV": {"here": 1, "at_the_same_sites_in_the_perfect_film": 3}}, "mean_seconds_for_one_hole_on_16_vCPUs,_with_the_last_two_starting_from_r²SCAN's_orbitals": {"the start in PBEsol": 181, "r²SCAN": 295, "LAK": 306, "HSE06": 1803}, "run_times": ["r²SCAN ground state, with core levels and field gradients, in VASP, 2 runs (155 to 156 atoms): 469 to 666 s each on 16 vCPUs (AMD EPYC, Intel Xeon).", "single points with a core hole in r²SCAN, then LAK, then HSE06, in VASP, 3 runs (155 atoms): 1,993 to 3,185 s each on 16 vCPUs (AMD EPYC, Intel Xeon).", "LAK ground state, with core levels and field gradients, in VASP (155 atoms): 749 s on 16 vCPUs (Intel Xeon).", "HSE06 ground state, with core levels and field gradients, in VASP (155 atoms): 2,010 s on 16 vCPUs (Intel Xeon)."]}